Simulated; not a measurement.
{"formula": "TaF5", "space_group": "Cc", "property": "band gap", "method": {"name": "HSE06, without phonons or spin–orbit coupling, but for the values that name the coupling", "program": "dft", "known_error": "We have no test on such crystals, and in our tests on other compounds of early transition metals HSE06 was usually wider than the measured gap, mostly an edge of absorption, by 0.4 to 1.0 eV."}, "notes": ["The change that spin–orbit coupling makes to the gap is from HSE06 made self-consistent with it.", "Coordinates of k are in the reciprocal axes of the conventional cell."], "caution": "The crystal's structure or ground state is in some doubt; see the notes after the results.", "structure": {"cell": {"a": 9.406, "b": 4.786, "c": 7.748, "beta": 115.29}, "sites": [["Ta", "4a", 0, 0.024, 0], ["F", "4a", 0.0014, 0.1592, 0.7701], ["F", "4a", 0.0913, 0.3229, 0.5018], ["F", "4a", 0.1956, 0.1468, 0.1812], ["F", "4a", 0.3065, 0.3434, 0.9019], ["F", "4a", 0.4084, 0.1946, 0.5854]], "relaxed_in": "r²SCAN+rVV10", "starting_structure": "a calculated one from the Alexandria database"}, "values": {"band_gap_eV": 7.92, "gap_type": "direct", "valence_top_at": "zone-boundary point k = (0.5, 0.5, 0)", "conduction_bottom_at": "zone-boundary point k = (0.5, 0.5, 0)", "least_direct_gap_eV": 7.92, "band_gap_with_spin_orbit_eV": 7.73, "gap_type_with_spin_orbit": "indirect, but nearly direct", "least_direct_gap_with_spin_orbit_eV": 7.76}, "ground_state": {"method": "r²SCAN+rVV10", "program": "dft", "energy_above_hull_meV_per_atom": 69, "band_gap_eV": 6.39, "band_gap_with_spin_orbit_eV": 6.19, "magnetic_order": "none"}, "notes_on_the_results": {"notes": ["The conduction bands are as low at a point near k = (0, 0.26, 0), to within 0.01 eV.", "The remaining notes are on the crystal's structure and ground state.", "The crystal's relaxation moved far from the starting structure.", "The crystal lies 69 meV per atom above another structure of this formula, a measured one (COD 1528377) in space group C2/m."]}, "run_times": {"this_property": ["HSE06 single point with band energies, 2 runs (12 atoms, 30 k-points): 16 s (bands at 7 k-points) and 19 s (bands at 3 k-points) on 16 vCPUs (Intel Xeon).", "HSE06+SOC single point with band energies (12 atoms, 30 k-points, bands at 3 k-points): 2.1 min on 16 vCPUs (Intel Xeon).", "Together these used 43 vCPU-minutes."]}}